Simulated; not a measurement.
{"formula": "Cu2ZnSiSe2S2", "space_group": "Fmm2", "property": "refractive index and optical absorption", "method": {"name": "r²SCAN by independent particles, moved to HSE06's gap, without excitons, local fields, phonons or spin–orbit coupling", "program": "dft", "known_error": "In our tests on 54 crystals with direct gaps over 1.2 eV, it missed the refractive index measured below the gap by 3% on average, while Abbe numbers were about a quarter too high, and absorption near the edge was often only half the measured."}, "notes": ["The onsets share the error of HSE06's gap. In our tests on 80 compounds of Cu or Ag, HSE06 missed the measured gap by 0.35 eV on average, and was usually too narrow.", "The remaining notes are on the crystal's structure and ground state.", "r²SCAN puts Cu's and Ag's filled d levels too high, so such a compound's gap is typically 0.6 to 1.1 eV too narrow, and can close."], "caution": "Some of these results are doubtful; see the notes after them.", "values": {"refractive_index_at_long_wavelengths": 2.62, "electronic_permittivity": 6.85, "refractive_index_at_589_nm": 2.87, "refractive_index_at_589_nm_by_polarisation": {"along a": 2.79, "along b": 2.9, "along c": 2.91}, "birefringence_at_long_wavelengths": 0.12, "birefringence_at_589_nm": 0.128, "abbe_number": null, "onset_of_direct_absorption_at_1_per_μm_eV": 2.08, "onset_above_band_gap_eV": 0.1, "onset_of_direct_absorption_at_10_per_μm_eV": 3.15, "direct_absorption_at_589_nm_per_μm": 1.1, "efficiency_of_an_ideal_solar_cell_0.5_μm_thick_by_direct_absorption_percent": 19.0}, "structure": {"cell": {"a": 7.534, "b": 7.653, "c": 10.79}, "sites": [["Cu", "8b", 0.25, 0.25, 0], ["Zn", "4a", 0, 0, 0.23], ["Si", "4a", 0, 0, 0.7315], ["Se", "8c", 0, 0.2376, 0.8604], ["S", "8d", 0.232, 0, 0.6123]], "relaxed_in": "r²SCAN", "starting_structure": "a calculated one from the Open Quantum Materials Database"}, "ground_state": {"method": "r²SCAN", "program": "dft", "energy_above_hull_meV_per_atom": 14, "magnetic_order": "none"}, "notes_on_the_results": {"notes": ["Every transition is moved up by 0.77 eV, which makes the least direct gap 1.99 eV, as in HSE06. That is also its band gap.", "The transition across r²SCAN's least direct gap, at Γ, is allowed: its Kane energy 2|p|²/m is 1.1 eV, as a mean over polarisations (3.3 along a, 0.00 along b and 0.00 along c). Another strong transition lies only 0.04 eV higher, and isn't counted.", "Some polarisation reaches 1 per μm at 2.02 eV, and at 2.43 eV all of them do, a spread of 0.41 eV. By axis, it is first reached at 2.02 eV along a, 2.07 eV along b and 2.43 eV along c.", "Up to 9 eV, the mean ε₂, smoothed, has peaks of 9.8 at 4.8 eV and 8.9 at 7.4 eV.", "Light of 589 nm lies above the direct gap, so the index there is the real part of a complex one, which we haven't tested and which can change fast with the wavelength. The mean index rises by 0.1688 from 656 to 486 nm, for an Abbe number of 11.1, which doesn't count, since the crystal absorbs at or near those wavelengths.", "Sunlight (AM1.5G) offers 14.9 mA/cm² above the band gap of 1.99 eV, of which a film 500 nm thick on a mirror, with no reflection at its front, absorbs 12.3. With only the radiative loss of a perfect absorber with that gap, a film's efficiency would be 19.0%."]}, "run_times": {"this_property": ["HSE06 single point with band energies (8 atoms, 5×5×5 k-mesh, bands at 3 k-points): 62 s on 16 vCPUs (AMD EPYC).", "r²SCAN single point with independent-particle optics, 2 runs (8 atoms, 128 k-points): 33 s (1 k-point for the optics, 12 empty bands) and 2.1 min (31 empty bands) on 4 vCPUs.", "Together these used 27 vCPU-minutes."]}}